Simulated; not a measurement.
{"formula": "RbLiNp2S4", "space_group": "Cmcm", "property": "magnetic ordering temperature, exchange couplings and magnons", "method": {"name": "r²SCAN linear response, with a classical Monte Carlo", "program": "The DFT code and UppASD 6.0.2", "known_error": "Our tests had too few crystals with such spins to give its error."}, "notes": ["The spins are turned slightly, with all the electrons free to relax, and the energy is mapped on E = −Σ J e·e over pairs of unit vectors, so a positive J favours parallel spins.", "The response is on a k-mesh of 96 points, with 172 empty bands and a smearing of 0.05 eV.", "The Curie–Weiss temperature is much rougher than an ordering temperature, and can have the wrong sign where couplings compete.", "With the same couplings, quantum spins S would have mean-field and Curie–Weiss temperatures (S + 1)/S times as large as these classical ones.", "The remaining notes are on the crystal's structure and ground state.", "A partly filled 5f shell has several states in r²SCAN, and a calculation can end in one that is up to 0.1 eV per atom above the lowest, with another gap and another ranking of the magnetic orders.", "The ground state's moments on neptunium are the spins alone, without the orbital moments that spin–orbit coupling brings. The real moments on neptunium, and their order, may be quite different, or they may vanish.", "r²SCAN puts the filled 5f levels of neptunium too high and the empty ones too low, so the real gap may be much wider than r²SCAN's.", "r²SCAN can choose the wrong magnetic order, or give one to a crystal that really has none."], "caution": "Some of these results are doubtful; see the notes after them.", "structure": {"cell": {"a": 4.156, "b": 13.938, "c": 14.189}, "sites": [["Rb", "4c", 0, 0.1061, 0.25], ["Li", "4c", 0, 0.8323, 0.25], ["Np", "8f", 0, 0.3672, 0.059], ["S", "4a", 0, 0, 0], ["S", "4c", 0, 0.4195, 0.25], ["S", "8f", 0, 0.2588, 0.6076]], "relaxed_in": "r²SCAN", "starting_structure": "a calculated one from the Alexandria database"}, "values": {"neel_temperature_K": null}, "ground_state": {"method": "r²SCAN", "program": "dft", "energy_above_hull_meV_per_atom": 0, "magnetic_order": "antiferromagnetic", "kind_of_order_is_decided_in_this_method": false}, "notes_on_the_results": {"notes": ["These values belong to the calculated collinear order, which may well not be the real one, and another order would have others. With no atom moved, an order that alternates from cell to cell lies 1.9 meV per Np lower than the order that the search found.", "Because of the f moments of Np, none of the figures below is given as a value.", "In this calculation it is an insulator, with a gap of 0.43 eV. That is judged on a k-mesh, between whose points so narrow a gap may close. Its spins are Np 3.99 μB, with what they induce around them. Spin–orbit coupling is left out, and the functional describes the f moments of Np badly, so what follows may be far from the truth.", "The chief couplings in meV, each with the first atom's number of such neighbours and how their spins lie: Np–Np +3.82 (1 at 4.06 Å, parallel), +4.82 (2 at 4.16 Å, parallel), +1.56 (2 at 4.22 Å, parallel), +1.57 (1 at 5.42 Å, opposed), −0.35 (2 at 5.81 Å, parallel).", "All of one atom's couplings add up to: Np +14.3 meV. In such a sum each counts as positive where it favours this order. The model fades them out between 7 and 14 Å, and each sum is of the faded ones, though the chief couplings are given whole. In the model, parallel spins lie 1.3 meV per spin below this order, with the structure held.", "Cooled in UppASD, the model ends in another collinear order, 1.3 meV per spin below this order. That gain is 15.5% of the cooled state's energy. In that state the Np–Np pairs at 5.42 Å that are opposed in this order have a mean cosine of +1.00, and the Np–Np pairs at 8.08 Å that are opposed in this order have a mean cosine of +1.00.", "In a classical Monte Carlo (UppASD) the cooled state orders at 39 K, against 65 K in mean field. That state isn't the collinear order that was calculated. Couplings from small turns may not hold so far from the calculated order, so they suggest only that turning some spins would lower it. The Curie–Weiss temperature is +65 K for these classical spins.", "In our tests this response put near neighbours' couplings up to about 4 meV too far in favour of the order that it started from. With couplings as weak as these, that can decide whether the order is stable, and raise its temperature and its magnons' energies and speeds.", "The remaining notes are on the crystal's structure and ground state.", "Its orders lie further apart than couplings of spins could put them, mostly by their fillings of the 5f orbitals, so the order is in doubt."]}, "run_times": {"this_property": ["r²SCAN single point (16 atoms, 48 k-points, spin-polarised, light settings): 28 s on 16 vCPUs (Intel Xeon).", "r²SCAN single point with exchange couplings (16 atoms, 96 k-points, spin-polarised): 8.2 min on 32 vCPUs (Intel Xeon).", "UppASD, classical Heisenberg Monte Carlo temperature scan with the model's ground state (4 spins and 222 couplings per cell, supercells of some thousands of spins): 37 s on 16 vCPUs (AMD EPYC).", "Together these used 4.7 vCPU-hours."]}}